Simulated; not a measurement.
{"formula": "RbCuFe2Br8", "space_group": "C2/m", "property": "magnetic ordering temperature, exchange couplings and magnons", "method": {"name": "r²SCAN+U+rVV10 (U = 2.5 eV on Fe) fit to collinear orders' energies, with a classical Monte Carlo", "program": "The DFT code and UppASD 6.0.2", "known_error": "On oxides and fluorides with a U it was mostly too low, and came within a quarter of the measured ordering temperature for 7 of 9 in our first test but only 1 of 11 in a second, where it gave 0.1 to 2 times the measured one, and it was far too high for a ferromagnetic iodide."}, "notes": ["These values belong to the calculated collinear order, which may well not be the real one, and another order would have others.", "The couplings are from the energies of collinear orders, with the relaxed crystal held. 19 runs were made, in cells of up to 24 atoms. The k-meshes have 24 to 48 points.", "The model leaves out anisotropy, which can hold a collinear order against a small gain.", "The Curie–Weiss temperature is much rougher than an ordering temperature, and can have the wrong sign where couplings compete.", "A coupling's neighbours are the number of such pairs that an atom of its first site has, on average.", "With the same couplings, quantum spins S would have mean-field and Curie–Weiss temperatures (S + 1)/S times as large as these classical ones.", "With a U the couplings and magnons may still be too strong. Classical spins order too low, which can hide that in the temperature.", "The remaining notes are on the crystal's structure and ground state.", "r²SCAN binds monovalent Cu in halides too weakly against divalent Cu and the metal, by 0.3 to 0.5 eV for each Cu atom in our tests against measurement. So it makes the real CuCl, CuBr and CuI unstable, and halides with less Cu too stable.", "In our tests on five chlorides and bromides, the gap in r²SCAN with a U was up to 1.5 eV too narrow.", "r²SCAN+U+rVV10 can choose the wrong magnetic order, or give one to a crystal that really has none."], "caution": "Some of these results are doubtful; see the notes after them.", "structure": {"cell": {"a": 10.574, "b": 7.488, "c": 9.572, "beta": 99.79}, "sites": [["Rb", "2a", 0, 0, 0], ["Cu", "2c", 0, 0, 0.5], ["Fe", "4i", 0.3929, 0, 0.7112], ["Br", "4i", 0.2385, 0, 0.5019], ["Br", "4i", 0.3177, 0, 0.9288], ["Br", "8j", 0.0294, 0.2486, 0.7042]], "relaxed_in": "r²SCAN+U+rVV10 (U = 2.5 eV on Fe)", "starting_structure": "a calculated one from the Alexandria database"}, "values": {"neel_temperature_K": null, "mean_field_temperature_K": null, "curie_weiss_temperature_K": -62, "model_keeps_the_order": false, "magnon_bandwidth_meV": null, "mean_spins_with_what_they_induce_μB": {"Fe": 5.0}, "chief_couplings": [{"pair": "Fe–Fe", "distance_Å": 5.61, "neighbours": 1, "spins": "parallel", "J_meV": 0.45}, {"pair": "Fe–Fe", "distance_Å": 5.94, "neighbours": 2, "spins": "opposed", "J_meV": -3.11}, {"pair": "Fe–Fe", "distance_Å": 6.48, "neighbours": 4, "spins": "opposed", "J_meV": -1.43}, {"pair": "Fe–Fe", "distance_Å": 7.49, "neighbours": 2, "spins": "parallel", "J_meV": -2.17}, {"pair": "Fe–Fe", "distance_Å": 7.71, "neighbours": 2, "spins": "opposed", "J_meV": -0.35}, {"pair": "Fe–Fe", "distance_Å": 8.6, "neighbours": 1, "spins": "parallel", "J_meV": 0.44}]}, "ground_state": {"method": "r²SCAN+U+rVV10", "program": "dft", "energy_above_hull_meV_per_atom": 76, "magnetic_order": "antiferromagnetic"}, "notes_on_the_results": {"notes": ["They are fitted to E = −Σ J e·e over pairs of unit vectors, so a positive J favours parallel spins. There are 7 couplings, out to 8.6 Å, which take in those of longer bonds. Of the couplings, 1 is too small to tell from none, and taken as none. The fit misses the energies by 0.14 meV per spin, where those energies span 13 meV per spin. So large a misfit could hide weak couplings that matter, so the results are rough.", "All of one atom's couplings add up to: Fe +9.19 meV. In such a sum each counts as positive where it favours this order. In the model, parallel spins lie 13 meV per spin above this order, with the structure held.", "Cooled in UppASD, the model ends in a spiral or canted state, 0.32 meV per spin below this order. That gain is 6.5% of the cooled state's energy. In that state the Fe–Fe pairs at 5.94 Å that are opposed in this order have a mean cosine of −0.71, and the Fe–Fe pairs at 7.49 Å that are parallel in this order have a mean cosine of 0.00.", "In a classical Monte Carlo (UppASD) the cooled state orders at 20 K, against 38 K in mean field. Since that state isn't the collinear order that was calculated, neither of its temperatures is given as a value."]}, "run_times": {"this_property": ["r²SCAN+U+rVV10 single point, 19 runs (spin-polarised): from 7 s (12 atoms, 48 k-points) to 41 s (24 atoms, 30 k-points) on 16 vCPUs, summing to 5.0 min.", "UppASD, classical Heisenberg Monte Carlo temperature scan with the model's ground state (4 spins and 24 couplings per cell, supercells of some thousands of spins): 23 s on 16 vCPUs (AMD EPYC).", "Together these used 86 vCPU-minutes."]}}